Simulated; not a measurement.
{"formula": "Ni5Rh2Cu2", "space_group": "C2/m", "property": "relaxed structure and formation energy", "method": {"name": "r²SCAN", "program": "dft", "known_error": "On magnetic metals in our tests, it missed measured formation enthalpies by 0.08 eV per atom and volumes by 2% on average. Its competing phases and elements may have used any of our builds. Put on one zero, their energies agreed within 0.13 meV per atom in nine of ten, but about one magnetic run in fifty ended in another state."}, "notes": ["A learned potential took the relaxation's first steps, and DFT finished it. No distortion of lower symmetry was looked for, except any that an order of spins or orbitals brings, so the crystal may be unstable against one.", "The hull is built from a list of measured and predicted phases of these elements, in the same method. Most of those were relaxed by a learned potential and then loosely by DFT, which in a few left the potential's cell as it was.", "In our tests the cohesive energies of 22 transition metals missed by 0.4 eV per atom on average, and a compound carries its elements' errors in proportion.", "The states at the Fermi level are averaged over about 0.1 eV.", "A label such as Ni1 counts that element's sites, in the structure's order.", "The formation energy is relative to ferromagnetic fcc Ni, fcc Rh and fcc Cu.", "Our list of phases has no other structure of this formula, so none was compared.", "The calculation leaves out spin–orbit coupling, which is strong on Rh, and can change or remove the moments, and with them the order and any gap.", "r²SCAN can give a metal moments that are too large, or that the real one lacks, and can choose the wrong order."], "structure": {"cell": {"a": 10.819, "b": 3.565, "c": 5.716, "beta": 108.92}, "sites": [["Ni", "2a", 0, 0, 0], ["Ni", "4i", 0.2216, 0, 0.3295], ["Ni", "4i", 0.3299, 0, 0.0012], ["Rh", "4i", 0.4419, 0, 0.6721], ["Cu", "4i", 0.1156, 0, 0.6746]], "relaxed_in": "r²SCAN", "before_relaxation": {"source": "a calculated one from the Alexandria database", "space_group": "C2/m", "cell": {"a": 10.945, "b": 3.609, "c": 5.773, "beta": 108.85}, "sites": [["Ni", "2a", 0, 0, 0], ["Ni", "4i", 0.222, 0, 0.3307], ["Ni", "4i", 0.3299, 0, 0.0007], ["Rh", "4i", 0.4423, 0, 0.673], ["Cu", "4i", 0.1154, 0, 0.6744]]}}, "values": {"formation_energy_eV_per_atom": 0.037, "energy_above_hull_meV_per_atom": 39, "cohesive_energy_eV_per_atom": 4.62, "band_gap_eV": 0.0, "states_at_fermi_level_per_eV_per_atom": 0.83, "unenhanced_sommerfeld_coefficient_mJ_per_K2_per_mol_of_atoms": 1.95, "density_g_per_cm3": 9.97, "volume_Å3_per_atom": 11.59, "magnetic_order": "ferromagnetic", "kind_of_order_is_decided_in_this_method": true, "net_moment_μB_per_formula_unit": 5.6, "dimensions_of_bonding": 3, "is_polar": false, "nearest_neighbours_Å": {"Ni–Cu": 2.46, "Ni–Rh": 2.51}, "neighbours": {"Ni1": "4 Rh at 2.51 Å, 6 Ni (2 at 2.52 and 4 at 2.56 Å) and 2 Cu at 2.56 Å [cuboctahedron]", "Ni2": "3 Rh (2 at 2.51 and 1 at 2.55 Å), 3 Cu (2 at 2.51 and 1 at 2.58 Å) and 6 Ni at 2.51 to 2.56 Å [cuboctahedron]", "Ni3": "3 Cu (1 at 2.46 and 2 at 2.50 Å), 7 Ni at 2.48 to 2.56 Å and 2 Rh at 2.55 and 2.57 Å [cuboctahedron]", "Rh": "7 Ni (4 at 2.51, 2 at 2.55 and 1 at 2.57 Å), 4 Cu at 2.59 Å and 1 Rh at 2.66 Å [cuboctahedron]", "Cu": "7 Ni at 2.46 to 2.58 Å, 4 Rh at 2.59 Å and 1 Cu at 2.65 Å [cuboctahedron]"}, "lowest_mixture_of_other_formulas": [{"formula": "Ni4Rh", "space_group": "I4/m", "share_of_atoms": 0.694, "formation_energy_eV_per_atom": -0.002, "structure_is_from": "Alexandria"}, {"formula": "Cu", "share_of_atoms": 0.222}, {"formula": "Rh", "share_of_atoms": 0.083}], "energy_above_that_mixture_meV_per_atom": 39}, "run_times": {"relaxation_and_ground_state": ["The learned potential PET-OMat, first guess at the structure, which DFT may not use (9 atoms): 9 s on 4 vCPUs (Intel Xeon).", "r²SCAN single point, 2 runs (9 atoms): 13 s (100 k-points, spin-polarised) and 17 s (432 k-points, light settings) on 4 vCPUs (Intel Xeon).", "r²SCAN single point, 33 runs (spin-polarised): from 9 s (9 atoms, 432 k-points, light settings) to 73 s (18 atoms, 256 k-points, light settings) on 16 vCPUs (AMD EPYC), summing to 18 min.", "r²SCAN relaxation, 3 runs (spin-polarised): from 22 s (9 atoms, 392 k-points, 5 steps) to 67 s (18 atoms, 210 k-points, 6 steps) on 16 vCPUs (AMD EPYC), summing to 2.3 min.", "r²SCAN single point, 6 runs (spin-polarised, light settings): from 96 s (18 atoms, 256 k-points) to 5.4 min (18 atoms, 216 k-points) on 16 vCPUs (AMD EPYC), summing to 25 min.", "r²SCAN single point, 2 runs (18 atoms, 216 k-points, spin-polarised, light settings): 6.0 to 7.7 min each on 32 vCPUs (Intel Xeon).", "r²SCAN single point, with its SCF unconverged, 2 runs (18 atoms, 216 k-points, spin-polarised, light settings): 6.3 to 7.0 min each on 16 vCPUs (AMD EPYC).", "r²SCAN single point with band energies, 2 runs (9 atoms, 972 k-points, bands at 293 k-points, spin-polarised): 34 to 42 s each on 16 vCPUs (AMD EPYC).", "Together these used 23 vCPU-hours."]}}